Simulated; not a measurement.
{"formula": "Ti3Zn3N", "space_group": "Fd-3m", "property": "pair of antisites", "of": {"defect": "Ti and Zn on each other's sites", "charge": 0}, "method": {"name": "r²SCAN supercell, relaxed in a fixed cell", "program": "dft", "known_error": "It wasn't checked against measurement; in seven tests a larger cell changed it by up to 0.34 eV, and may change it by more where the two atoms aren't neighbours or leave their sites."}, "notes": ["Two nearby atoms of unlike elements, from among Ti and Zn, were exchanged in an antiferromagnetic supercell of 56 atoms that repeats every 8.1 Å, and all atoms were relaxed in the fixed cell.", "An element's sites are numbered in the order in which the structure lists them."], "caution": "The crystal's structure or ground state is in some doubt; see the notes after the results.", "structure": {"origin_choice": 2, "cell": {"a": 11.4}, "sites": [["Ti", "48f", 0.4445, 0.125, 0.125], ["Zn", "16c", 0, 0, 0], ["Zn", "32e", 0.2089, 0.2089, 0.2089], ["N", "16d", 0.5, 0.5, 0.5]], "relaxed_in": "r²SCAN", "starting_structure": "a calculated one from the Materials Project"}, "values": {"energy_to_exchange_two_nearby_atoms_eV": 3.15}, "ground_state": {"method": "r²SCAN", "program": "dft", "energy_above_hull_meV_per_atom": 0, "magnetic_order": "antiferromagnetic", "kind_of_order_is_decided_in_this_method": false}, "notes_on_the_results": {"notes": ["The cheapest pair is Ti–Zn2 (3.01 Å), whose exchange takes 3.15 eV.", "The mean distance to the atoms that were nearest to each site goes from 2.11 to 2.32 Å with Zn on Ti's site (2 N) and from 2.62 to 2.64 Å with Ti on Zn2's site (3 Ti and 6 Zn, which end at 2.52 to 2.73 Å).", "It has a net moment of 0.83 μB.", "A learned potential (PET-OMat) gave DFT its first guesses, and found no other low minimum by pushing the atoms around this pair, leaving aside any in which it goes back. Also relaxed: another Ti–Zn2 (3.01 Å), 0.03 eV higher; Ti–Zn1 (4.55 Å), 0.03 eV higher; Ti–Zn1 (3.00 Å), 0.05 eV higher; a third Ti–Zn2 (3.01 Å), 0.08 eV higher; another Ti–Zn1 (3.00 Å), 0.13 eV higher; a third Ti–Zn1 (3.00 Å), 0.16 eV higher; Ti–Zn2 (2.68 Å), 0.23 eV higher; another Ti–Zn2 (2.68 Å), 0.25 eV higher; Ti–Zn2 (2.69 Å), 0.33 eV higher. Part of that comparison is only on the relaxation's coarser k-points.", "The remaining notes are on the crystal's structure and ground state.", "The magnetic order is undecided, since the lowest states are too close to rank with confidence. DFT often gives a metal weak moments that the real one lacks, so this one's may not be real."]}, "run_times": {"this_property": ["The learned potential PET-OMat, relaxations of a supercell with an antisite pair (56 atoms, 10 defect positions): 31 s on 16 vCPUs (AMD EPYC).", "r²SCAN relaxation in a fixed cell, 12 runs (56 atoms, 25 k-points, spin-polarised): from 2.7 min to 7.1 min (both of those: 5 steps) on 16 vCPUs (AMD EPYC), summing to 54 min.", "r²SCAN single point, 38 runs: from 96 s (56 atoms, 25 k-points, spin-polarised) to 13 min (56 atoms, 196 k-points, spin-polarised) on 16 vCPUs (AMD EPYC), summing to 2.7 h.", "r²SCAN single point (28 atoms, 50 k-points, spin-polarised): 77 s on 4 vCPUs (AMD EPYC).", "r²SCAN single point (56 atoms, 196 k-points, spin-polarised): 11 min on 32 vCPUs (AMD EPYC).", "Together these used 64 vCPU-hours.", "Its runs, timed or not, include those on the perfect crystal."]}}